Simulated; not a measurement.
{"formula": "Au6ZnSb", "space_group": "P4/mmm", "property": "Mössbauer parameters", "of": {"nucleus": "121Sb"}, "method": {"name": "r²SCAN", "program": "dft", "known_error": "In our tests its isomer shifts missed 16 measured ones by 0.5 mm/s on average, and its quadrupole couplings missed 83 measured ones of various elements, three of them Sb's, by 10% in the median."}, "notes": ["The parameters are for atoms at rest. Velocities are for the γ ray of 37.13 keV. The coupling is eQVzz, for the ground level's tabulated quadrupole moment Q of −543 mb (Stone, IAEA, INDC(NDS)-0833, 2021).", "The isomer shift is against InSb, from the density at the nucleus by a straight line that is fitted to the measured shifts of 16 sites. In our tests that line put InSb itself at +0.47 mm/s, and not at zero. How well it ranks similar crystals hasn't been tested.", "Spin–orbit coupling is left out, which can move the gradients at and beside Au and Sb. In our tests it moved some heavy elements' by next to nothing, and Bi's in Bi₂Se₃ by over half."], "structure": {"cell": {"a": 4.078, "c": 8.74}, "sites": [["Au", "1a", 0, 0, 0], ["Au", "1b", 0, 0, 0.5], ["Au", "4i", 0, 0.5, 0.2288], ["Zn", "1c", 0.5, 0.5, 0], ["Sb", "1d", 0.5, 0.5, 0.5]], "relaxed_in": "r²SCAN", "starting_structure": "a calculated one from the Alexandria database"}, "values": {"sites": {"Sb": {"isomer_shift_mm_per_s": -2.87, "quadrupole_coupling_mm_per_s": -4.12, "Vzz_1e21_V_per_m2": 9.4, "asymmetry": 0, "Vzz_axis": "along c"}}}, "ground_state": {"method": "r²SCAN", "program": "dft", "energy_above_hull_meV_per_atom": 96, "magnetic_order": "none"}, "notes_on_the_results": {"notes": ["By Löwdin's projections, Sb's valence shell holds 1.87 s and 3.61 p electrons, of which the p orbital along the axis of Vzz holds 1.19 electrons, and the two across it 1.21 each on average. These counts move charge from anions to cations, so they compare only between sites with like neighbours, and to about 0.03 electron. In our tests an imbalance of under 0.2 electron followed the gradient poorly. In a few test crystals an s electron was worth about −19 mm/s of shift, and a p electron +1."]}, "run_times": {"this_property": ["r²SCAN single point with electric field gradients (8 atoms, 2,700 k-points): 14 s on 16 vCPUs (AMD EPYC).", "r²SCAN single point with electric field gradients (8 atoms, 1,210 k-points): 49 s on 4 vCPUs (Intel Xeon).", "r²SCAN single point (8 atoms, 576 k-points): 39 s on 4 vCPUs (Intel Xeon).", "Together these used 9.6 vCPU-minutes."]}}